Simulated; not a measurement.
{"material": "amorphous Hf₃₁Ti₂₈Al₂₃Y₁₈ oxide", "family": "amorphous high-κ oxides", "design": {"base": "Al", "second": "Hf", "second_percent": 31, "third": "Y", "third_percent": 18, "fourth": "Ti", "fourth_percent": 28, "nitrogen": 0}, "nominal_atomic_percent": {"Al": 8.23, "Hf": 11.09, "O": 64.22, "Ti": 10.02, "Y": 6.44}, "method": "One cell of this glass, which learned potentials quenched from the melt and DFT then relaxed. One cell's values scatter about the glass's. Springs kept the hot anions from pairing. So fast a quench leaves more disorder than a real glass has, and the composition may really crystallise or unmix. VASP then calculated the cells in r²SCAN+rVV10 at one k-point, without spin. A cell counts as relaxed if no force is over 0.15 eV/Å. A learned potential proposes how the ions follow a strain or a field, and directions in which it slides are pinned. That can leave one cell's modulus a fifth too high. The moduli are Voigt's averages, an upper bound. Neighbours are counted within 1.32 times the cation's usual distance to its three nearest anions, and their means are over the cations. The mean bond length averages each kind of bond's median. The formation energy is from the elements' crystals and molecules, whose runs had their own cutoff and k-meshes, with no correction. The electrons' responses are plain r²SCAN's. The spectrum is of independent electrons on a finer mesh, with the empty bands raised by HSE06's shift. Tauc's line is fitted where α is 30,000 to 200,000 per cm, and no gap is given where it ends well below the cells' lowest transitions. The index is at 633 nm, from ε∞ in a finite field, with that spectrum's dispersion.", "check_against_measurements": {"summary": "Against measurements on dense films and bulk glasses of oxides and oxynitrides, this method's mean error, and its root-mean-square error in a change, were: density 1% low and 5% (45 cases); Young's modulus 18% low and 21% (29 cases); index 1% high and 3% (34 cases); dielectric constant κ 3% low and 37% (76 cases); Tauc gap 13% low and 23% (31 cases, and 1 with no value). Over amorphous materials of all sorts, they were 1% high and 2% for 50 bond lengths, and 1% high and 13% for 53 coordination numbers. No formation energy or thermal conductivity was compared.", "properties": {"density": {"bar": "met", "least_change_taken_as_resolved": "12%"}, "Young's modulus": {"bar": "missed, with an error in a change of 21% (23% among films), against a bar of 11% and 64% for predicting no change", "least_change_taken_as_resolved": "26%"}, "refractive index": {"bar": "missed, with an error in a change of 4.1% among films, against a bar of 3.5% and 19% for predicting no change", "least_change_taken_as_resolved": "7%"}, "dielectric constant κ": {"bar": "missed, with an error in a change of 37% (45% among films), against a bar of 15% and 90% for predicting no change", "least_change_taken_as_resolved": "57%"}, "Tauc gap": {"bar": "missed, with an error in a change of 23%, against a bar of 9% and 39% for predicting no change", "least_change_taken_as_resolved": "26%"}, "mean bond length": {"bar": "missed, with an error in a change of 2.7% among films, against a bar of 2% and 22% for predicting no change", "least_change_taken_as_resolved": "4%"}, "mean coordination number": {"bar": "missed, with an error in a change of 13% (15% among films), against a bar of 10% and 69% for predicting no change", "least_change_taken_as_resolved": "17%"}}}, "atoms_in_the_cell": {"Al": 9, "Hf": 11, "O": 66, "Ti": 10, "Y": 7}, "density_g_per_cm3": 5.803, "youngs_modulus_gpa": 136.327, "mean_coordination": 5.784, "mean_bond_length_angstrom": 2.056, "formation_energy_ev_per_atom": -3.527, "static_dielectric_constant": 17.164, "refractive_index": 2.047, "tauc_gap_ev": 4.618, "bulk_modulus_gpa": 126.353, "shear_modulus_gpa": 51.632, "electronic_dielectric_constant": 4.046, "hse06_gap_between_levels_at_gamma_ev": 4.495, "failures": [], "structure_from_the_learned_potential": {"cubic_cell_side_angstrom": 10.786, "positions_angstrom": {"Al": [[0.428, 1.33, 2.052], [5.105, 0.905, 2.987], [6.344, 9.563, 3.835], [0.933, 5.221, 4.861], [3.549, 5.527, 3.368], [6.301, 2.943, 10.091], [5.627, 3.568, 1.948], [0.944, 8.429, 4.53], [10.492, 10.259, 9.857]], "Hf": [[4.921, 2.563, 6.708], [10.446, 1.147, 4.991], [6.255, 10.668, 0.246], [8.36, 9.14, 5.857], [3.263, 10.626, 5.633], [9.957, 2.911, 10.493], [10.371, 6.611, 10.081], [2.828, 3.444, 0.234], [6.289, 6.685, 3.599], [8.122, 8.752, 9.085], [10.686, 6.908, 6.88]], "O": [[1.386, 6.746, 0.271], [1.203, 10.73, 9.171], [6.749, 4.82, 10.462], [1.3, 6.898, 5.284], [7.034, 8.794, 10.777], [2.576, 4.505, 4.569], [2.459, 4.866, 9.673], [9.928, 8.634, 10.185], [9.005, 0.235, 6.123], [5.933, 3.36, 8.294], [5.996, 3.591, 5.374], [9.891, 6.976, 1.401], [3.465, 1.867, 5.111], [10.323, 8.624, 5.544], [7.841, 5.531, 4.32], [9.951, 4.768, 0.175], [0.607, 8.452, 2.804], [6.177, 1.029, 9.396], [9.544, 2.463, 1.698], [4.824, 9.603, 9.52], [4.634, 10.393, 4.101], [0.89, 7.336, 8.546], [4.549, 6.469, 4.781], [8.139, 9.073, 3.783], [0.321, 5.369, 3.14], [5.164, 5.184, 2.702], [7.259, 3.511, 2.835], [8.85, 2.389, 4.316], [6.6, 2.058, 1.071], [2.77, 4.13, 2.146], [1.025, 2.434, 0.606], [9.793, 5.465, 8.288], [0.006, 2.855, 8.665], [4.854, 6.931, 10.722], [2.754, 6.921, 2.651], [5.591, 8.385, 2.729], [3.638, 6.64, 7.672], [2.189, 0.582, 2.038], [7.333, 6.444, 1.856], [3.043, 1.632, 10.066], [4.806, 3.461, 0.311], [0.345, 2.684, 6.155], [10.201, 0.271, 3.196], [6.769, 0.582, 3.505], [6.259, 6.49, 7.214], [2.438, 9.247, 4.479], [4.522, 2.505, 2.9], [3.752, 0.763, 7.476], [4.789, 10.764, 1.524], [6.396, 8.335, 5.256], [8.146, 2.79, 9.629], [10.077, 5.21, 5.628], [8.042, 0.089, 1.297], [7.021, 9.642, 7.627], [1.203, 5.067, 6.961], [8.416, 3.494, 6.794], [3.219, 3.393, 7.485], [1.308, 0.301, 6.026], [8.998, 10.694, 9.095], [8.892, 7.843, 7.365], [0.04, 0.078, 0.679], [0.98, 2.289, 3.565], [2.637, 9.339, 0.352], [4.337, 9.176, 6.776], [6.099, 0.987, 6.653], [8.096, 6.791, 9.701]], "Ti": [[6.576, 6.612, 0.182], [2.121, 0.305, 0.182], [10.239, 3.946, 7.098], [2.726, 5.064, 7.909], [0.943, 6.769, 2.052], [4.974, 7.331, 6.392], [8.002, 1.652, 2.428], [2.699, 2.851, 3.658], [7.682, 3.766, 4.855], [5.225, 10.397, 7.999]], "Y": [[1.714, 1.623, 7.848], [9.435, 9.252, 1.949], [7.888, 1.368, 7.838], [7.474, 5.058, 8.329], [9.048, 5.025, 2.26], [3.103, 7.72, 9.75], [3.397, 9.139, 2.461]]}}, "structure_relaxed_by_dft": {"cubic_cell_side_angstrom": 10.768, "positions_angstrom": {"Al": [[0.422, 1.322, 2.045], [5.096, 0.914, 2.992], [6.324, 9.551, 3.834], [0.931, 5.2, 4.857], [3.544, 5.505, 3.352], [6.293, 2.922, 10.071], [5.621, 3.576, 1.93], [0.932, 8.417, 4.518], [10.482, 10.236, 9.835]], "Hf": [[4.911, 2.57, 6.694], [10.43, 1.14, 4.977], [6.231, 10.645, 0.243], [8.337, 9.122, 5.856], [3.253, 10.598, 5.629], [9.942, 2.876, 10.474], [10.359, 6.582, 10.066], [2.817, 3.456, 0.23], [6.272, 6.683, 3.598], [8.113, 8.735, 9.077], [10.667, 6.9, 6.865]], "O": [[1.394, 6.735, 0.285], [1.211, 10.719, 9.152], [6.761, 4.803, 10.482], [1.288, 6.885, 5.27], [7.031, 8.768, 0.004], [2.574, 4.491, 4.562], [2.44, 4.874, 9.646], [9.919, 8.613, 10.165], [8.988, 0.238, 6.105], [5.925, 3.361, 8.274], [5.978, 3.585, 5.344], [9.872, 6.948, 1.39], [3.448, 1.862, 5.1], [10.294, 8.607, 5.529], [7.821, 5.535, 4.33], [9.945, 4.736, 0.167], [0.603, 8.441, 2.792], [6.169, 1.041, 9.381], [9.536, 2.421, 1.693], [4.845, 9.604, 9.522], [4.625, 10.385, 4.103], [0.901, 7.314, 8.535], [4.546, 6.429, 4.796], [8.111, 9.044, 3.775], [0.318, 5.346, 3.141], [5.163, 5.187, 2.685], [7.25, 3.517, 2.82], [8.835, 2.386, 4.291], [6.586, 2.052, 1.072], [2.771, 4.135, 2.14], [1.034, 2.44, 0.614], [9.787, 5.454, 8.274], [0.009, 2.848, 8.649], [4.858, 6.904, 10.684], [2.748, 6.91, 2.665], [5.562, 8.373, 2.73], [3.621, 6.646, 7.653], [2.181, 0.581, 2.029], [7.335, 6.453, 1.87], [3.036, 1.646, 10.042], [4.794, 3.454, 0.295], [0.347, 2.682, 6.133], [10.195, 0.251, 3.192], [6.762, 0.577, 3.511], [6.245, 6.494, 7.239], [2.431, 9.225, 4.47], [4.522, 2.516, 2.895], [3.754, 0.782, 7.465], [4.775, 10.759, 1.528], [6.372, 8.324, 5.26], [8.132, 2.79, 9.61], [10.048, 5.204, 5.618], [8.019, 0.083, 1.294], [7.015, 9.634, 7.615], [1.187, 5.052, 6.934], [8.394, 3.485, 6.778], [3.208, 3.403, 7.452], [1.296, 0.292, 6.024], [8.986, 10.673, 9.076], [8.877, 7.83, 7.367], [0.041, 0.086, 0.668], [0.975, 2.279, 3.554], [2.635, 9.323, 0.344], [4.316, 9.167, 6.776], [6.082, 0.982, 6.637], [8.104, 6.77, 9.701]], "Ti": [[6.584, 6.608, 0.194], [2.128, 0.31, 0.169], [10.217, 3.94, 7.081], [2.711, 5.068, 7.881], [0.943, 6.757, 2.057], [4.962, 7.323, 6.392], [7.981, 1.65, 2.431], [2.695, 2.84, 3.652], [7.671, 3.77, 4.846], [5.223, 10.395, 7.982]], "Y": [[1.713, 1.635, 7.825], [9.401, 9.219, 1.933], [7.881, 1.369, 7.814], [7.472, 5.048, 8.336], [9.036, 5.014, 2.248], [3.092, 7.693, 9.733], [3.38, 9.126, 2.455]]}}, "run_times": ["melt and quench on the learned potential PET-MAD-S 1.6 (with VASP's single points, to correct its pressure), 6 runs (98 to 103 atoms): 5,067 to 11,330 s each on 4 vCPUs (AMD EPYC, Intel Xeon).", "r²SCAN+rVV10 relaxation in VASP, 6 runs (98 to 103 atoms): 380 to 2,079 s each on 16 vCPUs (AMD EPYC, Intel Xeon).", "r²SCAN response to a field in VASP, 4 runs (98 to 103 atoms): 1,486 to 2,116 s each on 16 vCPUs (AMD EPYC).", "r²SCAN+rVV10 force constants in VASP, 4 runs (98 to 103 atoms): 731 to 1,111 s each on 16 vCPUs (AMD EPYC, Intel Xeon).", "r²SCAN+rVV10 elastic constants in VASP, 6 runs (98 to 103 atoms): 1,258 to 2,578 s each on 16 vCPUs (AMD EPYC).", "HSE06 levels in VASP, 4 runs (98 to 103 atoms): 274 to 388 s each on 16 vCPUs (AMD EPYC).", "r²SCAN optical spectrum in VASP, 4 runs (98 to 103 atoms): 544 to 746 s each on 16 vCPUs (AMD EPYC, Intel Xeon)."]}